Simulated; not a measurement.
{"formula": "KAl2(PO4)2F·4H2O", "space_group": "Pba2", "property": "Bader charges", "method": {"name": "r²SCAN+rVV10, with Bader's analysis of the density", "program": "our DFT code", "known_error": "In our tests on over 100 crystals, our DFT code's and VASP's mean charges of an element differed by 0.01 e in the median, and by about 0.3 e at most, in perchlorates, where our DFT code's match a calculation with all the electrons."}, "notes": ["Sites are numbered by element in the order of the structure's list, and are given only where an element's atoms differ by 0.05 e or more.", "A Bader charge is not an oxidation state: in a salt it's usually smaller, and in an alloy it also counts how the atoms share the space.", "Our own script averages the atoms' charges, and gives any maximum of the density on a bond between two like atoms of a non-metal or metalloid to those atoms.", "The remaining notes are on the crystal's structure and ground state.", "The gap in r²SCAN+rVV10 is typically 20 to 30% too narrow, by our tests."], "values": {"mean_charges_e": {"K": 0.89, "Al": 2.62, "H": 0.65, "P": 3.9, "O": -1.52, "F": -0.91}, "charges_of_unlike_sites_e": {"O1": -1.63, "O2": -1.34, "O3": -1.54, "O4": -1.63, "O5": -1.63, "O6": -1.33}, "mean_basin_volumes_Å3": {"K": 19.4, "Al": 3.1, "H": 1.6, "P": 2.7, "O": 15.3, "F": 12.9}}, "structure": {"cell": {"a": 9.249, "b": 9.712, "c": 5.474}, "sites": [["K", "2a", 0, 0, 0.0011], ["Al", "4c", 0.1431, 0.3906, 0.0464], ["H", "4c", 0.0178, 0.729, 0.3637], ["H", "4c", 0.1468, 0.227, 0.4006], ["H", "4c", 0.2156, 0.8845, 0.4404], ["H", "4c", 0.2252, 0.5392, 0.4109], ["P", "4c", 0.1452, 0.6764, 0.7939], ["O", "4c", 0.0204, 0.324, 0.8133], ["O", "4c", 0.0725, 0.248, 0.2761], ["O", "4c", 0.1846, 0.7091, 0.5266], ["O", "4c", 0.2105, 0.536, 0.8614], ["O", "4c", 0.2021, 0.7864, 0.9693], ["O", "4c", 0.2369, 0.9585, 0.3227], ["F", "2b", 0, 0.5, 0.1803]], "relaxed_in": "r²SCAN+rVV10", "starting_structure": "a measured one from the Crystallography Open Database"}, "ground_state": {"method": "r²SCAN+rVV10", "program": "our DFT code", "energy_above_hull_meV_per_atom": 0, "magnetic_order": "none"}, "notes_on_the_results": {"notes": ["The basins leave out 2% of the cell, where the density is under 0.001 electrons per bohr³."]}, "run_times": {"this_property": ["Our DFT code, r²SCAN+rVV10 single point with Bader charges (52 atoms, 90 k-points): 58 s on 16 vCPUs (AMD EPYC)."]}}